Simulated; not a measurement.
{"formula": "SrCa2V2O8", "space_group": "R-3m", "property": "relaxed structure and formation energy", "method": {"name": "r²SCAN", "program": "dft", "known_error": "On oxides and halides in our tests, it missed measured formation enthalpies by 0.07 eV per atom and volumes by 1% on average. Its competing phases and elements may have used any of our builds. Put on one zero, their energies agreed within 0.13 meV per atom in nine of ten, but about one magnetic run in fifty ended in another state."}, "notes": ["A learned potential took the relaxation's first steps, and DFT finished it. No distortion of lower symmetry was looked for, except any that an order of spins or orbitals brings, so the crystal may be unstable against one.", "The hull is built from a list of measured and predicted phases of these elements, in the same method. Most of those were relaxed by a learned potential and then loosely by DFT, which in a few left the potential's cell as it was.", "In our tests the cohesive energies of 22 transition metals missed by 0.4 eV per atom on average, and a compound carries its elements' errors in proportion.", "A label such as O1 counts that element's sites, in the structure's order.", "The formation energy is relative to fcc Sr (ferromagnetic in r²SCAN, unlike the real metal; the moments lower that metal by about 8 meV per Sr atom), fcc Ca, bcc V and O₂ molecules.", "Our list of phases has no other structure of this formula, so none was compared.", "In our tests on thirteen oxides of pentavalent V, the gap in r²SCAN was from 13% narrower than the measured one to 30% wider, and more often wider."], "caution": "Some of these results are doubtful; see the notes after them.", "values": {"formation_energy_eV_per_atom": -3.092, "energy_above_hull_meV_per_atom": 1, "cohesive_energy_eV_per_atom": 6.02, "band_gap_eV": 3.9, "gap_is_direct": false, "least_direct_gap_eV": 4.1, "density_g_per_cm3": 3.89, "volume_Å3_per_atom": 13.05, "magnetic_order": "none", "dimensions_of_bonding": 3, "is_polar": false, "nearest_neighbours_Å": {"V–O": 1.7, "Ca–O": 2.29, "Sr–O": 2.55}, "neighbours": {"Sr": "12 O (6 at 2.55 and 6 at 3.20 Å) [distorted SrO₁₂ icosahedron]", "Ca": "10 O (1 at 2.29, 3 at 2.42 and 6 at 2.82 Å)", "V": "4 O (1 at 1.70 and 3 at 1.71 Å) [VO₄ tetrahedron]", "O1": "1 V at 1.70 Å, 1 Ca at 2.29 Å and 3 Sr at 3.20 Å", "O2": "1 V at 1.71 Å, 3 Ca (1 at 2.42 and 2 at 2.82 Å) and 1 Sr at 2.55 Å"}, "shortest_distances_of_other_pairs_Å": {"Ca–V": 3.4, "Ca–Ca": 3.42, "Sr–V": 3.49, "V–V": 3.6, "Sr–Ca": 3.83}, "lowest_mixture_of_other_formulas": [{"formula": "Ca10V6O25", "space_group": "P-6", "share_of_atoms": 0.526, "formation_energy_eV_per_atom": -3.093, "structure_is_from": "the Materials Project"}, {"formula": "Sr3V2O8", "space_group": "R-3m", "share_of_atoms": 0.333, "formation_energy_eV_per_atom": -3.125, "structure_is_from": "the Materials Project"}, {"formula": "Ca2V2O7", "space_group": "P-1", "share_of_atoms": 0.141, "formation_energy_eV_per_atom": -3.016, "structure_is_from": "the Materials Project"}], "energy_above_that_mixture_meV_per_atom": 1}, "structure": {"cell": {"a": 5.526, "c": 19.248}, "sites": [["Sr", "3a", 0, 0, 0], ["Ca", "6c", 0, 0, 0.1989], ["V", "6c", 0, 0, 0.4066], ["O", "6c", 0, 0, 0.3181], ["O", "18h", 0.1658, 0.8342, 0.1039]], "relaxed_in": "r²SCAN", "before_relaxation": {"source": "a calculated one from the Open Quantum Materials Database", "space_group": "R-3m", "cell": {"a": 5.497, "c": 19.289}, "sites": [["Sr", "3a", 0, 0, 0], ["Ca", "6c", 0, 0, 0.1996], ["V", "6c", 0, 0, 0.4066], ["O", "6c", 0, 0, 0.3171], ["O", "18h", 0.1634, 0.8366, 0.1046]]}}, "notes_on_the_results": {"notes": ["In a separate calculation of its elastic constants at 0 K, a strain lowered the structure's energy, so it came out mechanically unstable. These values are for it undistorted.", "Through its 12 O, Sr shares faces with 8 Ca, and edges with 6 Sr and 6 V. Through its 10 O, Ca shares faces with 4 Sr and 3 Ca, edges with 3 V, and corners with 6 Ca and 4 V. Through its 4 O, V shares edges with 3 Sr and 3 Ca, and corners with 4 Ca.", "The relaxed crystal is itself among the listed phases, one from OQMD.", "No moments survive from a start with parallel spins.", "The band gap is indirect, from Γ to the zone-boundary point k = (0.5, 0, 0.5). The least direct gap lies at a point near k = (0.39, 0, 1.18). Here k is in the reciprocal axes of the conventional cell."]}, "run_times": {"relaxation_and_ground_state": ["The learned potential PET-OMat, first guess at the structure, which DFT may not use (13 atoms): 10 s on 4 vCPUs (Intel Xeon).", "r²SCAN single point, 2 runs (13 atoms): 10 s (245 k-points) and 11 s (4×4×4 k-mesh, spin-polarised) on 4 vCPUs (AMD EPYC).", "r²SCAN relaxation (13 atoms, 4×4×4 k-mesh, 6 steps): 11 s on 4 vCPUs (AMD EPYC).", "r²SCAN single point with band energies, 3 runs (13 atoms, 4×4×4 k-mesh): from 8 s (bands at 11 k-points) to 14 s (bands at 51 k-points) on 4 vCPUs (AMD EPYC), summing to 34 s.", "Together these used 5.1 vCPU-minutes."]}}